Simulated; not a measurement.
{"formula": "HfC", "space_group": "Fm-3m", "property": "electron–phonon coupling and superconductivity", "method": {"name": "Harmonic phonons and their coupling to the electrons by linear response in PBEsol, with spin–orbit coupling, and then the isotropic Eliashberg equations, with an assumed μ* of 0.13, the conventional value (arXiv:cond-mat/9604124), which we take at the phonons' root mean square energy", "program": "dft", "known_error": "In our tests on 11 heavy superconductors it gave 0.4 to 3.4 times the measured transition temperatures, and typically 0.8 times."}, "notes": ["The mesh of phonons stands for a supercell 13 Å wide. The electrons' smearing of 0.4 eV, with which the phonons were calculated, can hide a weak charge-density wave. For the sums over the Fermi surface, the phonons and their coupling were interpolated onto a much denser mesh.", "A transition temperature of zero means that none was found down to 0.1 K.", "It's in PBEsol since the DFT code's linear response in r²SCAN doesn't take spin–orbit coupling."], "caution": "Some of these results are doubtful; see the notes after them.", "values": {"electron_phonon_coupling_lambda": 0.17, "lambda_by_the_element_that_moves": {"Hf": 0.07, "C": 0.1}, "three_lowest_branches_share_of_lambda_percent": 38, "most_strongly_coupled_share_of_the_zone_that_gives_half_of_lambda_percent": 9, "superconducting_temperature_K": 0.0, "superconducting_temperature_at_other_mu_star_K": {"0.10": 0, "0.16": 0}, "superconducting_temperature_anisotropic_K": 0.0, "sommerfeld_coefficient_with_phonon_enhancement_mJ_per_K2_per_mol_of_formula_units": 0.7, "states_of_both_spins_at_fermi_level_per_eV_per_atom": 0.13, "plasma_energy_eV": 3.3, "root_mean_square_fermi_speed_1e6_m_per_s": 0.63, "coupling_weighted_logarithmic_mean_phonon_energy_meV": 38, "coupling_weighted_root_mean_square_phonon_energy_meV": 53, "lambda_times_mean_square_phonon_energy_meV2": 470, "phonon_energy_below_which_half_of_lambda_lies_meV": 60, "highest_phonon_energy_meV": 86}, "measured": ["The measured resistivity is 37 μΩ cm, at an unstated temperature, on a bulk sample (quoted by Magnuson et al., arXiv:2112.14099, 2021).", "A measured resistivity includes scattering by defects, and in a magnet by spins.", "Measured: Sommerfeld coefficient 0.375 mJ/(K²·mol of atoms) (per mole of metal atoms; nearly stoichiometric, composition closest to 1:1).", "Measured: Sommerfeld coefficient 0.375 mJ/(K²·mol of atoms) (B1 (NaCl type))."], "structure": {"cell": {"a": 4.641}, "sites": [["Hf", "4a", 0, 0, 0], ["C", "4b", 0.5, 0.5, 0.5]], "relaxed_in": "r²SCAN", "starting_structure": "a calculated one from the Materials Project"}, "ground_state": {"method": "r²SCAN", "program": "dft", "energy_above_hull_meV_per_atom": 0, "magnetic_order": "none"}, "notes_on_the_results": {"notes": ["The values aren't for the structure given, but for the one to which it relaxes again in PBEsol without spin–orbit coupling, where its volume is 2.2% smaller.", "With an eighth of the points on the mesh for the Fermi surface, λ comes out 4% higher. The density of states on the mesh for the Fermi surface is 4% above the converged one, so λ is probably about as much too high. The figure that is given for the states at the Fermi level is the converged one, and not the mesh's. The phonons' own mesh wasn't refined."]}, "run_times": {"this_property": ["PBEsol single point (2 atoms, 7×7×7 k-mesh): 4 s on 4 vCPUs (Intel Xeon).", "PBEsol relaxation, 2 runs (2 atoms, 4 steps): 4 s (20×20×20 k-mesh) and 6 s (15×15×15 k-mesh) on 4 vCPUs.", "PBEsol+SOC DFPT electron–phonon coupling with its ground state, Boltzmann resistivity and Eliashberg equations (2 atoms, 12×12×12 k-mesh, 4×4×4 q-mesh, 30×30×30 fine k- and q-mesh): 13 min on 60 vCPUs (Intel Xeon).", "Together these used 13 vCPU-hours."]}}